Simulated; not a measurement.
{"formula": "Tl3InNp2S6", "space_group": "C2/m", "property": "magnetic ground state among collinear orders", "method": {"name": "r²SCAN+rVV10", "program": "dft", "known_error": "On compounds of Ce, Yb and the actinides in our tests, it told rightly whether a magnet has a net moment or is an antiferromagnet in 29 of 41, and gave moments to 30 of 43 that have no magnetic order."}, "notes": ["The moments are spins alone, and a site's is that within a sphere whose radius is about 0.4 of its atom's shortest bond.", "The values with spin–orbit coupling rest on a further run, with no atom moved and the spins started along c. All the others leave it out. A small change in an actinide's spin doesn't show that the coupling matters little.", "The polarisation is averaged over about 0.1 eV.", "A partly filled 5f shell has several states in r²SCAN, and a calculation can end in one that is up to 0.1 eV per atom above the lowest, with another gap and another ranking of the magnetic orders.", "The moments on neptunium are the spins alone, without the orbital moment, which opposes the spin and is usually as large or larger. The real moments on neptunium, and their order, may be quite different, or they may vanish.", "r²SCAN+rVV10 can give a metal moments that are too large, or that the real one lacks, and can choose the wrong order."], "caution": "Some of these results are doubtful; see the notes after them.", "structure": {"cell": {"a": 7.017, "b": 12.13, "c": 7.758, "beta": 107.63}, "sites": [["Tl", "2a", 0, 0, 0], ["Tl", "4g", 0, 0.3295, 0], ["In", "2d", 0, 0.5, 0.5], ["Np", "4h", 0, 0.1659, 0.5], ["S", "4i", 0.2481, 0, 0.7049], ["S", "8j", 0.2751, 0.159, 0.3027]], "relaxed_in": "r²SCAN+rVV10", "starting_structure": "a calculated one from the Alexandria database"}, "values": {"magnetic_order": "ferromagnetic", "kind_of_order_is_decided_in_this_method": false, "net_moment_μB_per_formula_unit": 8.0, "magnetisation_T": 0.3, "site_moments_μB": {"In": 0.03, "Np": 3.61}, "spin_polarisation_at_fermi_level_percent": 100, "whole_band_gap_of_the_insulating_spin_eV": 1.36, "with_spin_orbit": {"sizes_of_spin_moments_μB": {"Np": 3.41}, "net_spin_moment_μB_per_formula_unit": 7.72}, "without_it_on_the_same_k_points": {"sizes_of_spin_moments_μB": {"Np": 3.61}, "net_spin_moment_μB_per_formula_unit": 8.0}, "list_of_orders": [{"order": "spins opposed in none of the Np–Np pairs at 4.03 Å, none at 4.06 Å and all at 7.76 Å", "energy_meV_per_magnetic_atom": -0.1}, {"order": "parallel spins", "energy_meV_per_magnetic_atom": 0}, {"order": "spins opposed in none of the Np–Np pairs at 4.03 Å, half at 4.06 Å and half at 7.76 Å", "energy_meV_per_magnetic_atom": 5.3}, {"order": "spins opposed in all of the Np–Np pairs at 4.03 Å, none at 4.06 Å and all at 7.76 Å", "energy_meV_per_magnetic_atom": 6.5}]}, "ground_state": {"method": "r²SCAN+rVV10", "program": "dft", "energy_above_hull_meV_per_atom": 45}, "notes_on_the_results": {"notes": ["By their coarse meshes of k-points, the list's energies can be several meV off.", "The magnetic order is undecided, since the lowest states are too close to rank with confidence. One of them has opposed spins and no net moment, and the values are for another.", "No state is clearly lower than this one, of those found from 11 collinear starts. The list's distances and energies, per Np, are from rougher runs with fewer k-points, on the structure relaxed from parallel spins. With the full k-points, and relaxed only where that promised a gain, the best other state lies 0.1 meV per Np lower. That is so slight that parallel spins are shown by convention. The gap depends on the order: in r²SCAN+rVV10 and on the same k-points, another state, with opposed spins and no net moment, has a gap that is 0.07 eV wider. The list leaves out further states, from +7.3 up.", "It is a half-metal, with its gap in the minority spin. r²SCAN puts the filled 5f levels of neptunium too high and the empty ones too low, which can close a gap, and then makes its magnetic order and spin polarisation unreliable.", "The ground state's bands, in r²SCAN+rVV10, touch or overlap only slightly, and that functional can close a real gap.", "Spin–orbit coupling takes the ground state's density of states at the Fermi level from 0.03 to 0.20 per eV per atom."]}}